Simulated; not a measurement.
{"formula": "Ca2(AsO4)Cl", "space_group": "Pbcm", "property": "phonon spectrum", "method": {"name": "harmonic phonons by finite displacements in r²SCAN", "program": "The DFT code for the forces and phonopy 4.13 for the interpolation, with our own scripts for the force constants and sums", "known_error": "In our tests of r²SCAN on insulators without moments, the highest optical frequency at Γ, without any longitudinal shift, was typically 1.3% from the measured one (91 crystals) and the entropy at 298 K 1.2% (62), with nine in ten within about 6 and 4%, but one soft polar mode was 30% too low."}, "notes": ["The force constants are from frozen waves at 8 distinct wavevectors, on a superlattice that is at least 12 Å across.", "The LO–TO splitting is from Born charges and ε∞ found by perturbation theory with r²SCAN.", "The optical frequencies at Γ are without the shift of the longitudinal modes.", "The sums over the modes are given whether or not the crystal survives to each temperature, and leave out anharmonicity and thermal expansion.", "An instability between the calculated wavevectors could be missed, as could a weak one to a uniform strain.", "The Debye temperature is that of a Debye spectrum with the same mean frequency, and can lie far from the usual one, which rests on the sound waves.", "The dispersion's lines are in the reciprocal axes of the conventional cell, and run from Γ up to the wave that doubles the primitive cell. A point with * is interpolated, which is least sure for the lowest branches, and can make a real mode imaginary. At ζ = 0 the longitudinal modes have their shift for that direction. Only the lowest and the highest modes are listed, and … stands for the rest.", "Wavevectors q are in the reciprocal axes of the conventional cell.", "The remaining notes are on the crystal's structure and ground state.", "The gap in r²SCAN is typically 20 to 30% too narrow, by our tests."], "values": {"has_imaginary_modes": false, "highest_frequency_cm-1": 904, "optical_frequencies_at_gamma_cm-1": [61, 65, 75, 81, 95, 107, 111, 119, 122, 123, 128, 128, 132, 134, 136, 138, 146, 149, 151, 153, 157, 159, 162, 163, 168, 169, 169, 170, 179, 180, 181, 190, 195, 197, 200, 207, 208, 212, 214, 215, 216, 216, 227, 229, 233, 236, 239, 246, 248, 254, 255, 256, 261, 277, 280, 280, 280, 304, 310, 336, 347, 354, 359, 372, 374, 381, 394, 412, 418, 422, 422, 438, 451, 451, 454, 467, 486, 784, 792, 809, 811, 814, 824, 827, 827, 833, 851, 852, 855, 862, 862, 867, 877], "highest_longitudinal_frequency_at_gamma_cm-1": 898, "frequencies_at_zone_boundary_cm-1": {"q = (0, 0, 1/2)": [44, 44, 47, 47, 63, 63, 92, 92, 110, 110, 120, 120, 121, 121, 133, 133, 136, 136, 139, 139, 153, 153, 156, 156, 163, 163, 167, 167, 171, 171, 179, 179, 184, 184, 190, 190, 198, 198, 206, 206, 208, 208, 221, 221, 227, 227, 237, 237, 239, 239, 244, 244, 250, 250, 269, 269, 279, 279, 296, 296, 311, 311, 345, 345, 357, 357, 377, 377, 385, 385, 418, 418, 426, 426, 450, 450, 453, 453, 478, 478, 802, 802, 805, 805, 821, 821, 825, 825, 851, 851, 859, 859, 863, 863, 872, 872], "q = (1/2, 0, 0)": [57, 63, 65, 76, 79, 90, 95, 101, 106, 110, 112, 114, 126, 126, 128, 132, 133, 144, 145, 147, 148, 159, 159, 162, 164, 167, 167, 169, 170, 173, 178, 187, 190, 190, 192, 193, 196, 199, 204, 211, 211, 212, 213, 213, 216, 218, 220, 226, 230, 248, 264, 266, 268, 268, 268, 270, 282, 288, 289, 289, 295, 314, 324, 340, 346, 354, 360, 375, 379, 401, 408, 423, 425, 428, 433, 459, 462, 470, 478, 484, 789, 790, 805, 816, 817, 824, 827, 830, 836, 836, 850, 850, 856, 867, 877, 904], "q = (1/2, 0, 1/2)": [60, 60, 87, 87, 91, 91, 94, 94, 110, 110, 123, 123, 124, 124, 131, 131, 140, 140, 145, 145, 146, 146, 151, 151, 164, 164, 173, 173, 175, 175, 183, 183, 187, 187, 193, 193, 195, 195, 206, 206, 206, 206, 215, 215, 217, 217, 239, 239, 240, 240, 249, 249, 266, 266, 269, 269, 280, 280, 297, 297, 307, 307, 333, 333, 354, 354, 365, 365, 387, 387, 418, 418, 429, 429, 442, 442, 474, 474, 475, 475, 799, 799, 800, 800, 825, 825, 829, 829, 833, 833, 851, 851, 861, 861, 889, 889], "q = (0, 1/2, 0)": [72, 72, 75, 75, 102, 102, 103, 103, 108, 108, 116, 116, 124, 124, 126, 126, 129, 129, 143, 143, 147, 147, 156, 156, 170, 170, 172, 172, 175, 175, 182, 182, 192, 192, 195, 195, 198, 198, 203, 203, 212, 212, 219, 219, 220, 220, 230, 230, 231, 231, 242, 242, 242, 242, 251, 251, 260, 260, 262, 262, 320, 320, 328, 328, 375, 375, 400, 400, 405, 405, 416, 416, 422, 422, 440, 440, 458, 458, 481, 481, 791, 791, 811, 811, 827, 827, 840, 840, 853, 853, 857, 857, 857, 857, 877, 877], "q = (0, 1/2, 1/2)": [83, 83, 83, 83, 88, 88, 88, 88, 113, 113, 113, 113, 133, 133, 133, 133, 141, 141, 141, 141, 159, 159, 159, 159, 167, 167, 167, 167, 174, 174, 174, 174, 192, 192, 192, 192, 201, 201, 201, 201, 216, 216, 216, 216, 223, 223, 223, 223, 235, 235, 235, 235, 241, 241, 241, 241, 265, 265, 265, 265, 325, 325, 325, 325, 388, 388, 388, 388, 406, 406, 406, 406, 434, 434, 434, 434, 470, 470, 470, 470, 804, 804, 804, 804, 830, 830, 830, 830, 856, 856, 856, 856, 868, 868, 868, 868], "q = (1/2, 1/2, 0)": [88, 88, 97, 97, 102, 102, 104, 104, 106, 106, 113, 113, 120, 120, 127, 127, 140, 140, 141, 141, 166, 166, 167, 167, 171, 171, 174, 174, 179, 179, 182, 182, 189, 189, 192, 192, 201, 201, 202, 202, 205, 205, 207, 207, 227, 227, 232, 232, 239, 239, 241, 241, 249, 249, 253, 253, 272, 272, 274, 274, 313, 313, 324, 324, 367, 367, 380, 380, 390, 390, 414, 414, 419, 419, 450, 450, 466, 466, 483, 483, 791, 791, 809, 809, 820, 820, 831, 831, 840, 840, 848, 848, 870, 870, 886, 886], "q = (1/2, 1/2, 1/2)": [89, 89, 89, 89, 102, 102, 102, 102, 112, 112, 112, 112, 132, 132, 132, 132, 146, 146, 146, 146, 157, 157, 157, 157, 175, 175, 175, 175, 186, 186, 186, 186, 189, 189, 189, 189, 198, 198, 198, 198, 209, 209, 209, 209, 229, 229, 229, 229, 235, 235, 235, 235, 246, 246, 246, 246, 278, 278, 278, 278, 319, 319, 319, 319, 373, 373, 373, 373, 399, 399, 399, 399, 438, 438, 438, 438, 475, 475, 475, 475, 801, 801, 801, 801, 825, 825, 825, 825, 843, 843, 843, 843, 878, 878, 878, 878]}, "dispersion_cm-1": {"(ζ, 0, 0)": {"ζ = 0": [0, 0, 0, 61, 65, 75, 81, 95, 107, 111, 119, 122, 123, 127, 128, 134, 136, "…", 855, 862, 867, 877, 898], "ζ = 1/4*": [38, 43, 56, 64, 82, 89, 91, 99, 103, 104, 113, 120, 122, 129, 130, "…", 851, 861, 871, 871, 902], "ζ = 1/2": [57, 63, 65, 76, 79, 90, 95, 101, 106, 110, 112, 114, 126, 126, 128, "…", 850, 856, 867, 877, 904]}, "(0, ζ, 0)": {"ζ = 0": [0, 0, 0, 61, 69, 75, 81, 95, 107, 111, 119, 122, 123, 127, 128, 132, 134, "…", 856, 862, 862, 867, 890], "ζ = 1/4*": [38, 41, 70, 78, 84, 85, 93, 104, 107, 109, 118, 119, 121, 123, 124, "…", 858, 860, 864, 868, 885], "ζ = 1/2": [72, 72, 75, 75, 102, 102, 103, 103, 108, 108, 116, 116, 124, 124, 126, 126, 129, 129, 143, 143, 147, 147, 156, 156, 170, 170, 172, 172, 175, 175, "…", 840, 840, 853, 853, 857, 857, 857, 857, 877, 877]}, "(0, 0, ζ)": {"ζ = 0": [0, 0, 0, 61, 65, 75, 81, 95, 107, 111, 119, 122, 123, 127, 129, 132, 134, "…", 862, 862, 865, 867, 877], "ζ = 1/4*": [22, 25, 45, 61, 64, 64, 74, 100, 114, 115, 119, 120, 121, 124, 129, "…", 861, 862, 864, 869, 875], "ζ = 1/2": [44, 44, 47, 47, 63, 63, 92, 92, 110, 110, 120, 120, 121, 121, 133, 133, 136, 136, 139, 139, 153, 153, 156, 156, 163, 163, 167, 167, 171, 171, "…", 825, 825, 851, 851, 859, 859, 863, 863, 872, 872]}}, "density_of_states": {"bin_width_cm-1": 50, "percent_of_modes": [0, 7, 15, 17, 16, 8, 4, 6, 6, 5, 0, 0, 0, 0, 0, 2, 9, 6, 0]}, "mean_frequency_cm-1": 334, "mean_frequency_by_element_cm-1": {"Ca": 198, "As": 335, "O": 447, "Cl": 152}, "debye_temperature_of_the_mean_frequency_K": 640, "widest_gap_cm-1": 298, "branch_groups": [{"branches": 80, "range_cm-1": [0, 486], "kinetic_energy_percent": {"O": 43, "Ca": 30, "Cl": 15, "As": 12}}, {"branches": 16, "range_cm-1": [784, 904], "kinetic_energy_percent": {"O": 85, "As": 15}}], "zero_point_energy_meV_per_atom": 62.0, "vibrational_free_energy_meV_per_atom": {"50 K": 62, "100 K": 60, "200 K": 49, "298 K": 29, "600 K": -67, "1000 K": -250}, "vibrational_entropy_J_per_K_mol_atoms": {"50 K": 1.4, "100 K": 6.0, "200 K": 15.3, "298 K": 22.6, "600 K": 37.7, "1000 K": 49.8}, "isochoric_heat_capacity_J_per_K_mol_atoms": {"50 K": 3.6, "100 K": 10.0, "200 K": 16.6, "298 K": 19.7, "600 K": 23.1, "1000 K": 24.2}, "isochoric_specific_heat_at_298_K_J_per_g_K": 0.618, "mean_on_site_force_constant_N_per_m": {"Ca": 105, "As": 821, "O": 255, "Cl": 55}, "rms_displacement_along_one_axis_at_298_K_Å": {"Ca": 0.09, "As": 0.07, "O": 0.097, "Cl": 0.122}, "rms_displacement_along_one_axis_at_0_K_Å": {"Ca": 0.05, "As": 0.035, "O": 0.06, "Cl": 0.061}, "rms_displacement_by_axis_at_298_K_Å": {"Ca": {"a": 0.092, "b": 0.082, "c": 0.096}, "As": {"a": 0.07, "b": 0.069, "c": 0.071}, "O": {"a": 0.096, "b": 0.092, "c": 0.101}, "Cl": {"a": 0.123, "b": 0.137, "c": 0.101}}}, "structure": {"cell": {"a": 6.304, "b": 7.102, "c": 11.028}, "sites": [["Ca", "4c", 0.1238, 0.25, 0], ["Ca", "4d", 0.3606, 0.5241, 0.25], ["As", "4c", 0.6275, 0.25, 0], ["O", "8e", 0.2101, 0.5667, 0.0281], ["O", "8e", 0.4676, 0.2361, 0.6231], ["Cl", "4d", 0.009, 0.8036, 0.25]], "relaxed_in": "r²SCAN", "starting_structure": "a measured one from the Crystallography Open Database"}, "ground_state": {"method": "r²SCAN", "program": "dft", "energy_above_hull_meV_per_atom": 0, "magnetic_order": "none"}, "notes_on_the_results": {"notes": ["The zone's boundary is listed only where a wave doubles the cell. The softest mode there has 32% of its kinetic energy on As, 31% on Ca, 26% on O and 11% on Cl, and moves the atoms mostly along a."]}, "run_times": {"this_property": ["r²SCAN single point (32 atoms, 32 k-points): 39 s on 4 vCPUs (AMD EPYC).", "r²SCAN single point, 118 runs: from 11 s (32 atoms, 32 k-points) to 39 s (64 atoms, 16 k-points) on 16 vCPUs (AMD EPYC), summing to 48 min.", "r²SCAN DFPT permittivity and Born charges with their ground state (32 atoms, 24 k-points, further k-points of its own for the field's response): 33 s on 16 vCPUs (AMD EPYC).", "phonopy, phonon spectrum and thermal properties from given force constants (32 atoms): 6 s on 4 vCPUs (AMD EPYC).", "phonopy, phonon density of states from given force constants (32 atoms): 2 s on 4 vCPUs (AMD EPYC).", "phonopy, phonon dispersion from given force constants (32 atoms): 2 s on 4 vCPUs (AMD EPYC).", "Together these used 13 vCPU-hours."]}}